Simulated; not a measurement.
{"formula": "Fe4OF7", "space_group": "P2_1", "property": "altermagnetism and spin splitting", "method": {"name": "r²SCAN+U (U = 2.5 eV on Fe)", "program": "dft", "known_error": "Its classing of a given order agreed with a second analysis for all 137 antiferromagnets in our tests, and r²SCAN overstated the largest splitting by 40% in the one metal that we set against photoemission (Yang et al., arXiv:2405.12575)."}, "notes": ["These values belong to the calculated collinear order, which may well not be the real one, and another order would have others.", "In the calculated order, spins are opposed in all of the Fe1–Fe3 pairs at 3.07 Å and in none of the Fe2–Fe4 pairs at 3.22 Å. An element's sites are numbered as they come in the structure. The real crystal's pattern can be another.", "The splittings leave out spin–orbit coupling, and are between each band and the same band of the other spin at its k-point. A mean splitting is over a mesh of 251 k-points that is skewed to keep off the planes where symmetry allows no splitting. Bands are paired in order of energy, which understates a splitting where they cross.", "The remaining notes are on the crystal's structure and ground state.", "In our tests on five chlorides and bromides, the gap in r²SCAN with a U was up to 1.5 eV too narrow. We have tested no fluoride, whose gap may be several eV too narrow.", "r²SCAN+U can choose the wrong magnetic order, or give one to a crystal that really has none."], "values": {"is_altermagnet": true, "largest_spin_moment_within_a_sphere_μB": 3.81, "wave_type": "d", "mean_splitting_in_the_top_1_eV_of_filled_states_eV": 0.001, "mean_splitting_in_the_bottom_1_eV_of_empty_states_eV": 0.003, "largest_splitting_in_those_filled_states_eV": 0.004, "is_clearly_below_other_sorts_of_order": null, "best_other_order_less_best_altermagnet_meV_per_magnetic_atom": 0.9}, "structure": {"cell": {"a": 6.472, "b": 4.698, "c": 9.425, "beta": 90.05}, "sites": [["Fe", "2a", 0.1042, 0, 0.1363], ["Fe", "2a", 0.1247, 0.9622, 0.6343], ["Fe", "2a", 0.3707, 0.5036, 0.871], ["Fe", "2a", 0.3721, 0.4808, 0.3786], ["O", "2a", 0.1123, 0.6763, 0.781], ["F", "2a", 0.1107, 0.2644, 0.9704], ["F", "2a", 0.1282, 0.2691, 0.4821], ["F", "2a", 0.1318, 0.6882, 0.2728], ["F", "2a", 0.3555, 0.1894, 0.2187], ["F", "2a", 0.3597, 0.7993, 0.0303], ["F", "2a", 0.3789, 0.7746, 0.5284], ["F", "2a", 0.385, 0.1818, 0.7311]], "relaxed_in": "r²SCAN+U (U = 2.5 eV on Fe)", "starting_structure": "a calculated one from the Alexandria database"}, "ground_state": {"method": "r²SCAN+U", "program": "dft", "energy_above_hull_meV_per_atom": 38, "magnetic_order": "antiferromagnetic"}, "notes_on_the_results": {"notes": ["It is an altermagnet, of d-wave type. No translation or inversion takes one spin's atoms to the other's, but a twofold screw rotation does. So the two spins' bands are split, with a sign that changes across two surfaces through Γ. Of the orders that were searched, the best that isn't an altermagnet lies 0.9 meV per Fe higher. That compares the best order of each sort on the structure and k-points of the search's rougher runs, and so leaves out what each gains by relaxing. The two oppose about the same shares of the near pairs of spins, so a list of orders by those shares may show them as one. An order that alternates from cell to cell is no altermagnet. For each of the 7 distinct ways to double the cell, the one that is most like this order was also run, with no atom moved from this order's own relaxed structure. The lowest of those, which alternates across the (100) planes, lies 1.8 meV per Fe higher. The energy that is given for the best other order counts the lowest of the doubled cells too.", "The remaining notes are on the crystal's structure and ground state.", "Another structure of this formula, one from the Materials Project in space group Cm, lies 7 meV per atom below the crystal."]}, "run_times": {"this_property": ["r²SCAN+U single point with band energies (24 atoms, 140 k-points, bands at 125 k-points, spin-polarised): 3.2 min on 16 vCPUs (Intel Xeon).", "r²SCAN+U single point, 8 runs (spin-polarised): from 66 s to 7.1 min (both of those: 48 atoms, 48 k-points) on 16 vCPUs (Intel Xeon), summing to 26 min.", "Together these used 7.9 vCPU-hours."]}}